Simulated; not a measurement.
{"formula": "CoMn2O6", "space_group": "P-31m", "property": "electric field gradients and quadrupole couplings", "method": {"name": "r²SCAN+U+rVV10 (U = 2.3 eV on Co and 1.7 eV on Mn)", "program": "dft", "known_error": "In our tests on 74 crystals, none a known magnet or with a U, 83 quadrupole couplings lay typically 10% from the measured ones, but small ones can be far off, and in four salts with nearly degenerate d orbitals Fe's Mössbauer splittings were mostly 1.6 to 3 times too large."}, "notes": ["The gradients are for atoms at rest. Vzz is the tensor's principal value of largest size. A coupling is the size of eQVzz/h, for the isotope's tabulated quadrupole moment Q (Stone, IAEA, INDC(NDS)-0833, 2021).", "The gradients are those of the magnetic state, whose order, uneven filling of the orbitals or slight distortion can give a site a gradient or an asymmetry that the structure's symmetry forbids. Where it makes a site's atoms differ, the largest is given. An NQR line leaves out the hyperfine field of that order, which would split it.", "The remaining notes are on the crystal's structure and ground state.", "In our tests on oxides, the gap in r²SCAN with a U missed measured ones by 0.5 eV on average, and was about as often too wide as too narrow.", "r²SCAN+U+rVV10 can choose the wrong magnetic order, or give one to a crystal that really has none."], "caution": "Some of these results are doubtful; see the notes after them.", "values": {"sites": {"Co": {"Vzz_1e21_V_per_m2": 12.3, "asymmetry": 0.0, "Vzz_axis": "along c", "isotope": "59Co", "quadrupole_coupling_size_MHz": 125, "highest_NQR_line_MHz": 26.8}, "Mn": {"Vzz_1e21_V_per_m2": 2.28, "asymmetry": 0.0, "isotope": "55Mn", "quadrupole_coupling_size_MHz": 18.2, "highest_NQR_line_MHz": 5.45}, "O": {"Vzz_1e21_V_per_m2": 3.88, "asymmetry": 0.89, "isotope": "17O", "quadrupole_coupling_size_MHz": 2.4, "highest_NQR_line_MHz": 0.646}}}, "structure": {"cell": {"a": 4.924, "c": 4.412}, "sites": [["Co", "1a", 0, 0, 0], ["Mn", "2c", "1/3", "2/3", 0], ["O", "6k", 0.3308, 0, 0.2141]], "relaxed_in": "r²SCAN+U+rVV10 (U = 2.3 eV on Co and 1.7 eV on Mn)", "starting_structure": "a calculated one from the Alexandria database"}, "ground_state": {"method": "r²SCAN+U+rVV10", "program": "dft", "energy_above_hull_meV_per_atom": 124, "magnetic_order": "ferromagnetic"}, "notes_on_the_results": {"notes": ["By Löwdin's projections, Co's d orbitals hold 7.06 electrons, and dxy + dx²−y² − (dxz + dyz)/2 − dz² is +0.35, with z along the axis of Vzz. These counts move charge from anions to cations, so they compare only between sites with like neighbours, and to about 0.03 electron. A positive imbalance makes Vzz more positive, but uneven p orbitals, which aren't counted, often outweigh it.", "Where the asymmetry is near 1, Vzz's sign and axis say little.", "The remaining notes are on the crystal's structure and ground state.", "The electrons with a U may settle in several states, and this is the lowest that a search found in this cell."]}, "run_times": {"this_property": ["r²SCAN+U+rVV10 single point with electric field gradients (9 atoms, 640 k-points, spin-polarised): 11 s on 16 vCPUs (AMD EPYC).", "r²SCAN+U+rVV10 single point (9 atoms, 640 k-points, spin-polarised): 17 s on 16 vCPUs (Intel Xeon).", "Together these used 7.5 vCPU-minutes."]}}